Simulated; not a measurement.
{"formula": "SmZnAsO", "space_group": "P4/nmm", "property": "refractive index and optical absorption", "method": {"name": "r²SCAN by independent particles, moved to HSE06's gap, without excitons, local fields, phonons or spin–orbit coupling", "program": "our DFT code", "known_error": "We have no test with 4f electrons held in the core, and in our tests on 54 other crystals with direct gaps over 1.2 eV, it missed the refractive index measured below the gap by 3% on average."}, "notes": ["The 4f electrons of Sm are held in the core, so every transition from or to them is missing, and the real crystal can absorb light below these onsets.", "The onsets share the error of HSE06's gap. In our tests on six semiconductors with 4f electrons in the core, HSE06's gap was narrower than the measured one, mostly an edge of absorption, by 0.35 eV on average and by up to 0.6.", "The remaining notes are on the crystal's structure and ground state.", "Sm is calculated as trivalent, with its 4f electrons held in the core, so their moment and levels are left out. Its PAW file is pslibrary's, regenerated with an added f projector that was set by agreement with VASP.", "Sm's empty 4f level may really lie below the conduction band, and narrow the gap.", "The gap in r²SCAN is typically 20 to 30% too narrow, by our tests."], "caution": "Some of these results are doubtful; see the notes after them.", "values": {"refractive_index_at_long_wavelengths": 2.95, "electronic_permittivity": 8.73, "refractive_index_at_589_nm": 3.26, "refractive_index_at_589_nm_by_polarisation": {"across c": 3.36, "along c": 3.06}, "birefringence_at_long_wavelengths": 0.181, "birefringence_at_589_nm": 0.292, "abbe_number": null, "onset_of_direct_absorption_at_1_per_μm_eV": 2.78, "onset_above_band_gap_eV": 1.01, "onset_of_direct_absorption_at_10_per_μm_eV": 3.23, "direct_absorption_at_589_nm_per_μm": 0.063, "efficiency_of_an_ideal_solar_cell_0.5_μm_thick_by_direct_absorption_percent": 5.3}, "structure": {"origin_choice": 2, "cell": {"a": 3.995, "c": 8.97}, "sites": [["Sm", "2c", 0.25, 0.25, 0.3723], ["Zn", "2a", 0.75, 0.25, 0], ["As", "2c", 0.25, 0.25, 0.824], ["O", "2b", 0.75, 0.25, 0.5]], "relaxed_in": "r²SCAN", "starting_structure": "a calculated one, made by putting other elements into a structure from the Materials Project or the Crystallography Open Database and relaxing it with the learned potential PET-OMat"}, "ground_state": {"method": "r²SCAN", "program": "our DFT code", "energy_above_hull_meV_per_atom": 0, "magnetic_order_without_4f_moments": "none"}, "notes_on_the_results": {"notes": ["Every transition is moved up by 0.41 eV, which makes the least direct gap 1.77 eV, as in HSE06. That is also its band gap.", "The transition across r²SCAN's least direct gap, at Γ, is forbidden or nearly so: its Kane energy 2|p|²/m is under 0.01 eV. The first transition at that point whose mean Kane energy is 1 eV or more lies 0.98 eV higher.", "Direct absorption that is under 1 per μm, but can still matter in a thick piece, begins at the least direct gap of 1.77 eV.", "Some polarisation reaches 1 per μm at 2.76 eV, and at 3.19 eV all of them do, a spread of 0.43 eV. By axis, it is first reached at 2.76 eV across c and 3.19 eV along c.", "Up to 9 eV, the mean ε₂, smoothed by 0.1 eV, has peaks of 10 at 3.4 eV and 21 at 4.6 eV.", "Light of 589 nm lies above the direct gap, so the index there is the real part of a complex one, which we haven't tested and which can change fast with the wavelength. The mean index rises by 0.3013 from 656 to 486 nm, for an Abbe number of 7.5, which doesn't count, since the crystal absorbs at or near those wavelengths.", "Sunlight (AM1.5G) offers 20.5 mA/cm² above the band gap of 1.77 eV, of which a film 500 nm thick on a mirror, with no reflection at its front, absorbs 4.0. With only the radiative loss of a perfect absorber with that gap, a film's efficiency would be 5.3%."]}, "run_times": {"this_property": ["Our DFT code, HSE06 single point with band energies (8 atoms, 147 k-points, bands at 3 k-points): 1.8 min on 16 vCPUs (Intel Xeon Platinum 8488C).", "Our DFT code, r²SCAN single point with independent-particle optics (8 atoms, 128 k-points, 83 bands, k·p interpolation between the k-points): 65 s on 4 vCPUs (Intel Xeon).", "Our DFT code, r²SCAN single point with independent-particle optics (8 atoms, 128 k-points, 1 k-point for the optics, 22 empty bands): 21 s on 4 vCPUs (Intel Xeon).", "Together these used 35 vCPU-minutes."]}}